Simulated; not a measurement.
{"formula": "Sc12MgAl3", "space_group": "P4/mmm", "property": "plasma frequency and Fermi velocity", "method": {"name": "r²SCAN", "program": "The DFT code and BoltzTraP2 26.3.1", "known_error": "In our tests on 28 metals, its plasma frequencies missed the measured ones by 13% in the median and were mostly too high, most of all in the magnets Fe and FeSn, at 1.7 and 2.6 times the measured."}, "notes": ["BoltzTraP2 interpolated the bands from 396 irreducible k-points. The sums over the Fermi surface are at 300 K, without spin–orbit coupling. The plasma frequency is Drude's, unscreened. All electrons are taken to have one mean free path λ, which isn't calculated. Correlations that make electrons heavier are left out.", "These are the figures of the magnetic order that is given, and can change much with that order.", "The remaining notes are on the crystal's structure and ground state.", "r²SCAN can give a metal moments that are too large, or that the real one lacks, and can choose the wrong order."], "caution": "The crystal's structure or ground state is in some doubt; see the notes after the results.", "values": {"plasma_frequency_eV": 2.51, "rms_fermi_velocity_1e5_m_per_s": 2.6, "resistivity_times_mean_free_path_1e-16_ohm_m2": 22.4, "lowest_plasma_frequency_eV": 2.08, "highest_plasma_frequency_eV": 2.7, "resistivity_times_mean_free_path_along_best_axis_1e-16_ohm_m2": 19.1, "resistivity_times_mean_free_path_along_worst_axis_1e-16_ohm_m2": 33.8, "spin_polarisation_of_current_percent": 9}, "structure": {"cell": {"a": 4.467, "c": 18.04}, "sites": [["Sc", "1a", 0, 0, 0], ["Sc", "1b", 0, 0, 0.5], ["Sc", "2g", 0, 0, 0.2548], ["Sc", "4i", 0, 0.5, 0.1339], ["Sc", "4i", 0, 0.5, 0.3777], ["Mg", "1c", 0.5, 0.5, 0], ["Al", "1d", 0.5, 0.5, 0.5], ["Al", "2h", 0.5, 0.5, 0.2542]], "relaxed_in": "r²SCAN", "starting_structure": "a calculated one from the Alexandria database"}, "ground_state": {"method": "r²SCAN", "program": "dft", "energy_above_hull_meV_per_atom": 42, "magnetic_order": "ferromagnetic", "kind_of_order_is_decided_in_this_method": false}, "notes_on_the_results": {"notes": ["The plasma frequency is 2.70 eV in the ab plane and 2.08 along c, with a root mean square of 2.51.", "The resistivity times λ is 19.1 × 10⁻¹⁶ Ω m² in the ab plane and 33.8 along c, with a harmonic mean of 22.4.", "The mean plasma frequency is 1.85 eV for the majority spin and 1.70 eV for the minority spin, which add in squares. In these sums the two spins have 0.60 and 0.20 states per eV and atom, with root-mean-square velocities of 2.21 and 3.52 × 10⁵ m/s. With one relaxation time, the current's spin polarisation is 9%, in favour of the majority spin.", "The remaining notes are on the crystal's structure and ground state.", "The magnetic order is undecided, since the lowest states are too close to rank with confidence."]}, "run_times": {"this_property": ["r²SCAN single point with band energies, 7 runs (16 atoms, 676 k-points, spin-polarised): from 56 s (bands at 77 k-points) to 2.3 min (bands at 396 k-points) on 16 vCPUs, summing to 10 min.", "BoltzTraP2, band interpolation and Boltzmann transport, 4 runs (16 atoms, 26 bands): from 4 s (77 irreducible k-points) to 5 s (396 irreducible k-points) on 4 vCPUs (AMD EPYC), summing to 19 s.", "Together these used 2.7 vCPU-hours."]}}